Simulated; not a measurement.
{"formula": "Au3Zn4Ga", "space_group": "P4/mmm", "property": "orbital make-up of the electronic states", "method": {"name": "r²SCAN, with Löwdin's projections of the states", "program": "our DFT code", "known_error": "In our tests on 61 crystals, our DFT code and VASP agreed within 0.05 eV on a centre and 1 point on a share nine times in ten, but another choice of orbitals often changes a share by 10 to 60% of itself, and typically moves a centre by 0.1 eV, or by 0.3 for an early metal's d and 0.7 for a metal's p."}, "notes": ["Our DFT code projects the states on free atoms' orbitals, made orthogonal by Löwdin's method, and our own script averages over energy, so counts and shares are approximate.", "A shell's centre is the mean energy of the middle 80% of its filled states, over all its element's atoms, and its marks are the means around their 10% and 90% points. Its count includes its share of the bonds, so a formally empty shell has one too.", "In our tests against measurement (in arXiv:1505.05245 and arXiv:2007.11150), r²SCAN put the d states of Zn and Cd 1.6 to 3.2 eV too high.", "Energies are from the Fermi level, and states are counted down to −12 eV, or −17 for Zn 3d, Ga 4s and Ga 4p. A shell may have gaps between its marks, so its centre is a mean and needn't be a level. Weight in a distant band can pull a mark far out, and the centre too.", "Densities of states are of both spins, and are converged to about 5%, except beside narrow peaks and in dips. Those at the Fermi level are averaged over about 0.1 eV, so beside a steep edge they take in its tail.", "These states are calculated without spin–orbit coupling, which would split Au 5d."], "caution": "Some of these results are doubtful; see the notes after them.", "structure": {"cell": {"a": 3.367, "c": 11.075}, "sites": [["Au", "1a", 0, 0, 0], ["Au", "2g", 0, 0, 0.2573], ["Zn", "2h", 0.5, 0.5, 0.1271], ["Zn", "2h", 0.5, 0.5, 0.3776], ["Ga", "1b", 0, 0, 0.5]], "relaxed_in": "r²SCAN", "starting_structure": "a calculated one from the Alexandria database"}, "values": {"filled_shells": {"Au 5d": {"electrons_per_atom": 9.7, "centre_eV": -5.23, "lower_mark_eV": -7.2, "upper_mark_eV": -3.8}, "Zn 3d": {"electrons_per_atom": 10.0, "centre_eV": -7.96, "lower_mark_eV": -8.4, "upper_mark_eV": -7.1}, "Ga 4s": {"electrons_per_atom": 1.6, "centre_eV": -6.48, "lower_mark_eV": -10.5, "upper_mark_eV": -1.3}, "Ga 4p": {"electrons_per_atom": 2.8, "centre_eV": -4.47, "lower_mark_eV": -8.9, "upper_mark_eV": -0.9}}, "states_at_the_fermi_level_per_eV_per_atom": 0.26, "mean_states_per_eV_per_atom_in_ranges_from_the_fermi_level": {"−1.5 to 0 eV": 0.25, "−0.3 to 0 eV": 0.24, "0 to 0.3 eV": 0.22, "0 to 1.5 eV": 0.25}, "shares_at_the_fermi_level_percent": {"Ga 4p": 19, "Au 5d": 9, "Ga 4s": 6, "Zn 3d": 2, "the rest": 64}, "states_at_the_fermi_level_per_eV_per_atom_of_its_element": {"Au 5d": 0.063, "Zn 3d": 0.008, "Ga 4s": 0.12, "Ga 4p": 0.4}}, "ground_state": {"method": "r²SCAN", "program": "our DFT code", "energy_above_hull_meV_per_atom": 64, "magnetic_order": "none"}, "notes_on_the_results": {"notes": ["Within 1.5 eV of the Fermi level the density of states, per eV and atom and averaged over about 0.1 eV, is highest (0.29) at +1.45 eV. Within 1.5 eV of the Fermi level it is lowest (0.20) at +0.30 eV.", "The rest of the states lies in shells that aren't named, such as most elements' outer s, or in no orbital, as between the atoms. At the Fermi level it is so large that the named shells are a poor description. Most metals' empty p shells aren't projected on, so their neighbours' counts and shares take in part of that weight."]}, "run_times": {"this_property": ["Our DFT code, r²SCAN single point with density of states (8 atoms, 484 k-points, 2,400-point k-mesh for the density of states): 15 s on 16 vCPUs (AMD EPYC)."]}}